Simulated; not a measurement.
{"formula": "MnO(SeO4)", "space_group": "C2/c", "property": "band gap", "method": {"name": "HSE06, without phonons or spin–orbit coupling", "program": "dft", "known_error": "In our tests on 44 magnetic insulators of 3d metals, HSE06 missed the measured gap, mostly an edge of absorption, by 0.7 eV on average, and was usually too wide."}, "notes": ["HSE06's band edges were sought on its k-mesh, at points where the ground state's bands lie at or near their edges, and where its own levels pointed to a narrower gap. So a place that symmetry doesn't fix is usually taken from those bands, and is only rough.", "Coordinates of k are in the reciprocal axes of the conventional cell.", "The remaining notes are on the crystal's structure and ground state.", "r²SCAN+U can choose the wrong magnetic order, or give one to a crystal that really has none."], "structure": {"cell": {"a": 6.434, "b": 8.359, "c": 6.822, "beta": 113.72}, "sites": [["Mn", "4a", 0, 0, 0], ["Se", "4e", 0, 0.3172, 0.25], ["O", "4e", 0, 0.9349, 0.25], ["O", "8f", 0.118, 0.2091, 0.1193], ["O", "8f", 0.1895, 0.4323, 0.4322]], "relaxed_in": "r²SCAN+U (U = 1.7 eV on Mn)", "starting_structure": "a calculated one from the Materials Project"}, "values": {"band_gap_eV": 1.91, "gap_type": "indirect", "valence_top_at": "near k = (0.6, 0.07, −0.5)", "conduction_bottom_at": "zone-boundary point k = (0, 1, 0)", "least_direct_gap_eV": 1.97, "least_direct_gap_at": "near k = (0.22, 0.77, −0.47)", "sizes_of_the_largest_moments_within_atomic_spheres_μB": {"Mn": 2.35}}, "ground_state": {"method": "r²SCAN+U", "program": "dft", "energy_above_hull_meV_per_atom": 108, "band_gap_eV": 0.85, "magnetic_order": "antiferromagnetic"}, "run_times": {"this_property": ["HSE06 single point with band energies (14 atoms, 45 k-points, bands at 6 k-points, spin-polarised): 1.9 min on 16 vCPUs (Intel Xeon)."]}}